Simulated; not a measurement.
{"formula": "C8H6O5Zn", "space_group": "C2/c", "property": "relaxed structure and formation energy", "method": {"name": "r²SCAN+rVV10", "program": "dft", "known_error": "On molecular and organic crystals with hydrogen in our tests, none with a Hubbard U, it put 14 formation energies 0.1 eV per atom below their measured enthalpies, and made volumes 5% too small, on average. Its competing phases and elements may have used one too. Put on one zero, their energies agreed within 0.13 meV per atom in nine of ten, but about one magnetic run in fifty ended in another state."}, "notes": ["The hull is built from a list of measured and predicted phases of these elements, in the same method. Most of those were relaxed by a learned potential and then loosely by DFT, which in a few left the potential's cell as it was.", "The formation energy leaves out zero-point energy, which matters with so much hydrogen.", "An organic compound can lie far above the hull and still keep, since its bonds change only over high barriers.", "The groups are judged by their atoms' distances, and leave out bonds to metals.", "A label such as H1 counts that element's sites, in the structure's order.", "The formation energy is relative to hcp Zn, H₂ molecules, graphite and O₂ molecules.", "Our list of phases has no other structure of this formula, so none was compared.", "The gap in r²SCAN+rVV10 is typically 20 to 30% too narrow, by our tests."], "values": {"formation_energy_eV_per_atom": -0.62, "energy_above_hull_meV_per_atom": 148, "cohesive_energy_eV_per_atom": 5.2, "band_gap_eV": 3.31, "gap_is_direct": false, "least_direct_gap_eV": 3.33, "density_g_per_cm3": 2.07, "volume_Å3_per_atom": 9.91, "magnetic_order": "none", "covalent_groups_of_non_metals_per_formula_unit": {"H2O": 1, "C8H4O4": 1}, "dimensions_of_bonding": 3, "is_polar": false, "nearest_neighbours_Å": {"H–O": 0.99, "H–C": 1.08, "C–O": 1.27, "C–C": 1.38, "Zn–O": 1.95}, "neighbours": {"Zn": "5 O (2 at 1.95, 1 at 1.97 and 2 at 2.15 Å)", "H1": "1 O at 0.99 Å, facing 1 O at 1.65 Å (O–H···O 160°)", "H2 and H3": "1 C at 1.08 Å", "C1": "2 O at 1.27 Å (123° apart) and 1 C at 1.49 Å", "C2": "3 C (2 at 1.40 and 1 at 1.49 Å)", "C3 and C4": "1 H at 1.08 Å and 2 C at 1.38 to 1.40 Å (C–C–C 120°)", "O1": "2 H at 0.99 Å (104° apart) and 1 Zn at 1.97 Å", "O2 and O3": "1 C at 1.27 Å and 1 Zn at 1.95 to 2.15 Å (C–O–Zn 119 to 122°)"}, "lowest_mixture_of_other_formulas": [{"formula": "H2O", "space_group": "R-3", "share_of_atoms": 0.375, "formation_energy_eV_per_atom": -1.067, "structure_is_from": "the Materials Project"}, {"formula": "C", "share_of_atoms": 0.375}, {"formula": "Zn7(CO3)2(OH)10", "space_group": "C2/c", "share_of_atoms": 0.175, "formation_energy_eV_per_atom": -1.403, "structure_is_from": "the Materials Project"}, {"formula": "ZnCO3", "space_group": "R-3c", "share_of_atoms": 0.075, "formation_energy_eV_per_atom": -1.623, "structure_is_from": "the Materials Project"}], "energy_above_that_mixture_meV_per_atom": 148}, "measured": ["Measured at an unlisted temperature: a = 17.954 Å, b = 6.351 Å, c = 7.254 Å and β = 91.42° (Zhang et al., Dalton transactions, 2015; COD 7036492). The relaxed volume is 4.2% smaller. In the measured cell, the relaxed fractional coordinates put every atom within 0.18 Å of its measured place.", "Measured: volume 10.34 Å³/atom (293 K, diffraction)."], "structure": {"cell": {"a": 17.934, "b": 6.446, "c": 6.862, "beta": 92.5}, "sites": [["Zn", "4e", 0, 0.1897, 0.25], ["H", "8f", 0.0231, 0.4095, 0.848], ["H", "8f", 0.1392, 0.4626, 0.0701], ["H", "8f", 0.233, 0.1046, 0.3661], ["C", "8f", 0.1024, 0.0851, 0.9257], ["C", "8f", 0.1787, 0.1708, 0.9632], ["C", "8f", 0.1879, 0.3709, 0.0388], ["C", "8f", 0.2411, 0.0503, 0.9245], ["O", "4e", 0, 0.4959, 0.25], ["O", "8f", 0.0459, 0.193, 0.9653], ["O", "8f", 0.0972, 0.0947, 0.3525]], "relaxed_in": "r²SCAN+rVV10", "before_relaxation": {"source": "a measured one from the Crystallography Open Database", "space_group": "C2/c", "cell": {"a": 17.954, "b": 6.351, "c": 7.254, "beta": 91.42}, "sites": [["Zn", "4e", 0, 0.1844, 0.25], ["H", "8f", 0.015, 0.417, 0.845], ["H", "8f", 0.1487, 0.4556, 0.0741], ["H", "8f", 0.2328, 0.0777, 0.3675], ["C", "8f", 0.1016, 0.096, 0.9251], ["C", "8f", 0.1784, 0.1746, 0.9633], ["C", "8f", 0.1895, 0.3731, 0.0442], ["C", "8f", 0.2397, 0.0544, 0.9207], ["O", "4e", 0, 0.4956, 0.25], ["O", "8f", 0.0462, 0.2016, 0.975], ["O", "8f", 0.0957, 0.0767, 0.3395]]}}, "notes_on_the_results": {"notes": ["DFT reaches this structure both by itself and after a learned potential has taken the relaxation's first steps. No distortion of lower symmetry was looked for, except any that an order of spins or orbitals brings, so the crystal may be unstable against one.", "No moments survive from a start with parallel spins.", "The band gap is indirect, from Γ to the zone-boundary point k = (0.5, 0.5, −0.5). The least direct gap lies at the zone-boundary point k = (1, 0, 0). Here k is in the reciprocal axes of the conventional cell."]}, "run_times": {"relaxation_and_ground_state": ["The learned potential PET-MAD, first guess at the structure, which DFT may not use (40 atoms): 16 s on 4 vCPUs (AMD EPYC).", "r²SCAN+rVV10 single point, 3 runs (40 atoms): from 8 s (24 k-points, spin-polarised) to 16 s (120 k-points) on 16 vCPUs (AMD EPYC), summing to 33 s.", "r²SCAN+rVV10 relaxation, 3 runs (40 atoms): from 9 s (24 k-points, 2 steps) to 19 s (24 k-points, 10 steps) on 16 vCPUs (AMD EPYC), summing to 40 s.", "r²SCAN+rVV10 single point with band energies, 3 runs (40 atoms, 24 k-points): from 10 s (bands at 63 k-points) to 12 s (bands at 45 k-points) on 16 vCPUs (AMD EPYC), summing to 32 s.", "Together these used 29 vCPU-minutes."]}}